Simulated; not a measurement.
{"formula": "C8H7N3", "space_group": "P2_1/c", "property": "Bader charges", "method": {"name": "r²SCAN+rVV10, with Bader's analysis of the density", "program": "our DFT code", "known_error": "In our tests on over 100 crystals, our DFT code's and VASP's mean charges of an element differed by 0.01 e in the median, and by about 0.3 e at most, in perchlorates, where our DFT code's match a calculation with all the electrons."}, "notes": ["Sites are numbered by element in the order of the structure's list, and are given only where an element's atoms differ by 0.05 e or more.", "A Bader charge is not an oxidation state: in a salt it's usually smaller, and in an alloy it also counts how the atoms share the space.", "Our own script averages the atoms' charges, and gives any maximum of the density on a bond between two like atoms of a non-metal or metalloid to those atoms.", "The remaining notes are on the crystal's structure and ground state.", "In a crystal of molecules, the gap in r²SCAN+rVV10 was typically 35 to 45% narrower than by G₀W₀ in our tests."], "structure": {"cell": {"a": 6.858, "b": 8.997, "c": 10.714, "beta": 93.31}, "sites": [["C", "4e", 0.0553, 0.1557, 0.3644], ["C", "4e", 0.0611, 0.2291, 0.9521], ["C", "4e", 0.0972, 0.708, 0.4754], ["C", "4e", 0.1122, 0.5668, 0.1442], ["C", "4e", 0.2153, 0.1294, 0.2836], ["C", "4e", 0.2691, 0.5052, 0.7275], ["C", "4e", 0.2637, 0.5976, 0.0682], ["C", "4e", 0.4251, 0.0323, 0.1585], ["H", "4e", 0.0947, 0.6193, 0.4065], ["H", "4e", 0.1277, 0.0253, 0.7093], ["H", "4e", 0.1884, 0.1583, 0.9647], ["H", "4e", 0.2067, 0.6139, 0.7384], ["H", "4e", 0.396, 0.5309, 0.0759], ["H", "4e", 0.4452, 0.7419, 0.3731], ["H", "4e", 0.5178, 0.5356, 0.6041], ["N", "4e", 0.2586, 0.7081, 0.9845], ["N", "4e", 0.3304, 0.2416, 0.2501], ["N", "4e", 0.4555, 0.1795, 0.1743]], "relaxed_in": "r²SCAN+rVV10", "starting_structure": "a measured one from the Crystallography Open Database"}, "values": {"mean_charges_e": {"C": 0.24, "H": 0.14, "N": -0.96}, "charges_of_unlike_sites_e": {"C1": -0.01, "C2": -0.02, "C3": 0.54, "C4": -0.04, "C5": 0.5, "C6": -0.04, "C7": 0.55, "C8": 0.41, "H1": 0.06, "H2": 0.09, "H3": 0.07, "H4": 0.09, "H5": 0.07, "H6": 0.53, "H7": 0.11, "N1": -1.32, "N2": -0.7, "N3": -0.88}, "mean_basin_volumes_Å3": {"C": 10.1, "H": 5.8, "N": 14.4}}, "ground_state": {"method": "r²SCAN+rVV10", "program": "our DFT code", "energy_above_hull_meV_per_atom": 224, "magnetic_order": "none"}, "run_times": {"this_property": ["Our DFT code, r²SCAN+rVV10 single point with Bader charges (72 atoms, 72 k-points): 54 s on 16 vCPUs (Intel Xeon)."]}}